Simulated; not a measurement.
{"formula": "PtP2O6", "space_group": "Pmna", "property": "point defect", "of": {"defect": "F on O's site", "site": ["O", "8i", 0.114, 0.264, 0.8277]}, "method": {"name": "DD-RSH-CAM supercell at one k-point, with the atoms held where r²SCAN left them after a search in PBEsol, and corrected for its size", "program": "VASP 6.6.1, with our DFT code for the band gap and the permittivities, and pydefect 0.10.1 for the correction", "known_error": "Seventeen donors' levels were 0.19 eV from measured ones on average, but the six deeper than 0.1 eV were 0.4 off and the worst 1.7."}, "notes": ["Charges from +1 to −1 were calculated, in a supercell of 90 atoms whose images lie 9.7 Å apart. There, at one mean-value k-point, away from Γ, VASP relaxed twelve defect structures with PBEsol, and then, with r²SCAN, the best at each charge that the defect held. A relaxation stops, often at its first step in the second functional, once it is predicted to gain under 4 meV more in the first or 8 meV in the second, and that gain is counted. One that runs out of steps may have up to 50 meV left. The size correction (after Kumagai and Oba) uses a static permittivity of 4.2 to 5.4 by axis. Of two sites it is on the one that is lowest at a charge of +1, by 0.72 eV in PBEsol. Its other charges were started only there, and on another site its levels may differ.", "Only the nearest neighbours are listed, so longer bonds may be left out.", "The remaining notes are on the crystal's structure and ground state.", "In our tests on compounds of Rh, Ir, Pd, Pt or Au with oxygen or a halogen, the gap in r²SCAN was typically 30 to 50% narrower than HSE06's, which may itself be too wide.", "With spin–orbit coupling a gap in r²SCAN is usually too narrow, so it needn't be nearer the real one than the gap without."], "caution": "Some of these results are doubtful; see the notes after them.", "structure": {"cell": {"a": 12.47, "b": 4.584, "c": 4.286}, "sites": [["Pt", "2a", 0, 0, 0], ["P", "4f", 0.1723, 0.5, 0], ["O", "4g", 0.25, 0.3531, 0.25], ["O", "8i", 0.114, 0.264, 0.8277]], "relaxed_in": "r²SCAN", "starting_structure": "a guess, made by putting other elements into another crystal's structure, and relaxing or resizing it with learned potentials"}, "values": {"host_band_gap_eV": 7.16, "stable_charges": [1, -1], "further_charges_may_be_stable": true, "transition_levels": [{"charges": "+1/-1", "above_valence_band_eV": 3.35, "below_conduction_band_eV": 3.8}]}, "ground_state": {"method": "r²SCAN", "program": "our DFT code", "energy_above_hull_meV_per_atom": 0, "magnetic_order": "none"}, "notes_on_the_results": {"notes": ["VASP then ran DD-RSH-CAM on three of the defect's structures and on the perfect cell, with the atoms held. Those are the states that were stable in r²SCAN or might become so, and the hybrid hasn't tested any other charge. The valence-band top is the perfect cell's highest level, moved by r²SCAN's step from its k-point to the true top, and the gap of 7.2 eV is DD-RSH-CAM's by our DFT code. These values leave out spin–orbit coupling, which narrows the ground state's gap by 0.22 eV. DD-RSH-CAM's share of exact exchange falls from 100% at short range to 33% at long range, which is the inverse of the crystal's electronic permittivity, and is half way between at 0.4 Å. Where a band edge is made of d levels whose shell isn't full, DD-RSH-CAM's gap can be far too wide: by 1 to 3 eV in the monoxides from MnO to NiO (Liu et al., 2020, J. Phys.: Condens. Matter 32, 015502). In our tests it is 0.7 eV too wide in TiO₂, whose shell is empty, and in LiCoO₂, whose cobalt has no moment, it is 6.5 eV where HSE06 gives 4.2.", "As the Fermi level rises through the gap, the defect's charge goes from +1 to −1. (+1/−1) lies 3.35 eV above the valence-band top and 3.80 eV below the conduction-band bottom. It takes more than one electron at once, but there the charge 0 lies 0.07 eV higher, so near that a negative U isn't shown.", "Counting from the valence-band top, the study from r²SCAN's energies, in HSE06's gap of 4.4 eV, has (+1/−1) at 1.45 eV. That puts (+1/−1) 2.94 eV below HSE06's conduction-band bottom.", "At a charge of +1, it has 1 P at 1.59 Å and 1 Pt at 2.18 Å, where O had 1 P at 1.50 Å and 1 Pt at 2.01 Å. At a charge of −1, it has 1 P at 1.65 Å, where O had 1 P at 1.50 Å and 1 Pt at 2.01 Å (of which 1 Pt is now 2.73 Å away), and lies 1.5 Å off the site.", "At a charge of 0, DD-RSH-CAM leaves a force of 1.6 eV/Å, net of any in the perfect cell, on an atom of a localised state that misses being stable by 0.07 eV, so that state might gain up to some tenths of an eV by relaxing."]}, "run_times": {"this_property": ["Our DFT code, r²SCAN DFPT permittivity and Born charges with their ground state (18 atoms, 40 k-points, further k-points of its own for the field's response): 14 s on 16 vCPUs (AMD EPYC).", "Our DFT code, RPA@r²SCAN dielectric matrix at one q-point with its ground state (18 atoms, 4 k-points, 1,022 empty bands, 150 eV screening cutoff): 38 s on 16 vCPUs (Intel Xeon).", "Our DFT code, DD-RSH-CAM single point (18 atoms, 36 k-points): 43 s on 16 vCPUs (AMD EPYC).", "Our DFT code, DD-RSH-CAM's screened stand-in single point with band energies (18 atoms, 36 k-points, bands at 6 k-points): 91 s on 16 vCPUs (Intel Xeon).", "Our DFT code, r²SCAN single point (18 atoms, 40 k-points): 14 s on 4 vCPUs (Intel Xeon).", "Our DFT code, HSE06 single point with band energies (18 atoms, 36 k-points, bands at 6 k-points): 83 s on 16 vCPUs (AMD EPYC).", "Our DFT code, r²SCAN single point with band energies (18 atoms, 96 k-points, bands at 4 k-points): 17 s on 4 vCPUs (Intel Xeon).", "Our DFT code, r²SCAN DFPT Γ-point phonons, permittivity and Born charges with their ground state (18 atoms, 40 k-points, further k-points of its own for the field's response): 38 s on 16 vCPUs (AMD EPYC).", "pydefect, finite-size charge corrections, 13 runs: 2 to 3 s each on 4 vCPUs (AMD EPYC), summing to 29 s.", "Its runs, timed or not, include those on the perfect crystal, and the semilocal search for the defect's structures."]}}